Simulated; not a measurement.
{"formula": "SrNiIr2Ga4", "space_group": "R-3m", "property": "orbital make-up of the electronic states", "method": {"name": "r²SCAN, with Löwdin's projections of the states", "program": "our DFT code", "known_error": "In our tests on 61 crystals, our DFT code and VASP agreed within 0.05 eV on a centre and 1 point on a share nine times in ten, but another choice of orbitals often changes a share by 10 to 60% of itself, and typically moves a centre by 0.1 eV, or by 0.3 for an early metal's d and 0.7 for a metal's p."}, "notes": ["Our DFT code projects the states on free atoms' orbitals, made orthogonal by Löwdin's method, and our own script averages over energy, so counts and shares are approximate.", "A shell's centre is the mean energy of the middle 80% of its filled states, over all its element's atoms, and its marks are the means around their 10% and 90% points. Its count includes its share of the bonds, so a formally empty shell has one too.", "Energies are from the Fermi level, and states are counted down to −12 eV, or −17 for Ga 4s and Ga 4p. A shell may have gaps between its marks, so its centre is a mean and needn't be a level. Weight in a distant band can pull a mark far out, and the centre too.", "Densities of states are of both spins, and are converged to about 5%, except beside narrow peaks and in dips. Those at the Fermi level are averaged over about 0.1 eV, so beside a steep edge they take in its tail.", "The rest of the states lies in shells that aren't named, such as most elements' outer s, or in no orbital, as between the atoms. Most metals' empty p shells aren't projected on, so their neighbours' counts and shares take in part of that weight.", "The empty d shell of Sr is projected on for the shares, and not for the counts.", "The d shell of Sr is wide enough to take in part of the neighbours' states, so its weight at the Fermi level can be too high.", "These states are calculated without spin–orbit coupling, which would split Ir 5d."], "structure": {"cell": {"a": 4.2, "c": 27.467}, "sites": [["Sr", "3a", 0, 0, 0], ["Ni", "3b", 0, 0, 0.5], ["Ir", "6c", 0, 0, 0.2272], ["Ga", "6c", 0, 0, 0.1345], ["Ga", "6c", 0, 0, 0.409]], "relaxed_in": "r²SCAN", "starting_structure": "a calculated one from the Alexandria database"}, "values": {"filled_shells": {"Ni 3d": {"electrons_per_atom": 8.9, "centre_eV": -2.07, "lower_mark_eV": -3.9, "upper_mark_eV": -1.1}, "Ir 5d": {"electrons_per_atom": 8.1, "centre_eV": -2.96, "lower_mark_eV": -5.5, "upper_mark_eV": -1.2}, "Ga 4s": {"electrons_per_atom": 1.2, "centre_eV": -7.03, "lower_mark_eV": -10.0, "upper_mark_eV": -2.5}, "Ga 4p": {"electrons_per_atom": 2.3, "centre_eV": -3.8, "lower_mark_eV": -8.4, "upper_mark_eV": -0.8}}, "states_at_the_fermi_level_per_eV_per_atom": 0.4, "mean_states_per_eV_per_atom_in_ranges_from_the_fermi_level": {"−1.5 to 0 eV": 0.53, "−0.3 to 0 eV": 0.46, "0 to 0.3 eV": 0.38, "0 to 1.5 eV": 0.41}, "shares_at_the_fermi_level_percent": {"Ga 4p": 31, "Ir 5d": 31, "Ni 3d": 15, "Sr 4d": 13, "Ga 4s": 5, "the rest": 6}, "states_at_the_fermi_level_per_eV_per_atom_of_its_element": {"Sr 4d": 0.41, "Ni 3d": 0.48, "Ir 5d": 0.49, "Ga 4s": 0.038, "Ga 4p": 0.25}}, "ground_state": {"method": "r²SCAN", "program": "our DFT code", "energy_above_hull_meV_per_atom": 72, "magnetic_order": "none"}, "notes_on_the_results": {"notes": ["Within 1.5 eV of the Fermi level the density of states, per eV and atom and averaged over about 0.1 eV, is highest (1.27) at the lower end of that range. Within 1.5 eV of the Fermi level it is lowest (0.31) at +0.55 eV."]}, "run_times": {"this_property": ["Our DFT code, r²SCAN single point with density of states, 2 runs (8 atoms, 10×10×10 k-mesh, 18×18×18 k-mesh for the density of states): 29 to 40 s each on 16 vCPUs (AMD EPYC).", "Of these, the runs added for the analysis of the shells (methods run: r²SCAN) used 7.7 vCPU-minutes.", "Of these, the runs added for the analysis of the Fermi level (methods run: r²SCAN) used 11 vCPU-minutes.", "A calculation may also rest on runs that weren't added for it."]}}